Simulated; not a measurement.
{"formula": "NiGaCrO4", "space_group": "P4_122", "property": "Bader charges", "method": {"name": "r²SCAN+U (U = 2.4 eV on Ni and 1 eV on Cr), with Bader's analysis of the density", "program": "our DFT code", "known_error": "In our tests on over 100 crystals, our DFT code's and VASP's mean charges of an element differed by 0.01 e in the median, and by about 0.3 e at most, in perchlorates, where our DFT code's match a calculation with all the electrons."}, "notes": ["A Bader charge is not an oxidation state: in a salt it's usually smaller, and in an alloy it also counts how the atoms share the space.", "Our own script averages the atoms' charges, and gives any maximum of the density on a bond between two like atoms of a non-metal or metalloid to those atoms.", "The remaining notes are on the crystal's structure and ground state.", "In our tests on oxides, the gap in r²SCAN with a U missed measured ones by 0.5 eV on average, and was about as often too wide as too narrow.", "r²SCAN+U can choose the wrong magnetic order, or give one to a crystal that really has none."], "structure": {"cell": {"a": 5.854, "c": 8.258}, "sites": [["Ni", "4a", 0, 0.247, 0], ["Ga", "4c", 0.2503, 0.2503, 0.375], ["Cr", "4b", 0.5, 0.2481, 0], ["O", "8d", 0.0121, 0.2583, 0.7508], ["O", "8d", 0.2579, 0.4904, 0.9912]], "relaxed_in": "r²SCAN+U (U = 2.4 eV on Ni and 1 eV on Cr)", "starting_structure": "a calculated one from the Open Quantum Materials Database"}, "values": {"mean_charges_e": {"Ni": 1.32, "Ga": 1.93, "Cr": 1.88, "O": -1.28}, "mean_basin_volumes_Å3": {"Ni": 8.3, "Ga": 8.8, "Cr": 7.5, "O": 11.5}}, "ground_state": {"method": "r²SCAN+U", "program": "our DFT code", "energy_above_hull_meV_per_atom": 0, "magnetic_order": "antiferromagnetic"}, "run_times": {"this_property": ["Our DFT code, r²SCAN+U single point with Bader charges (56 atoms, 96 k-points, spin-polarised): 3.2 min on 16 vCPUs (AMD EPYC)."]}}